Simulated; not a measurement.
{"formula": "KNiCl3", "space_group": "P6_3cm", "property": "altermagnetism and spin splitting", "method": {"name": "r²SCAN+U (U = 2.4 eV on Ni)", "program": "dft", "known_error": "Its classing of a given order agreed with a second analysis for all 137 antiferromagnets in our tests, and r²SCAN overstated the largest splitting by 40% in the one metal that we set against photoemission (Yang et al., arXiv:2405.12575)."}, "notes": ["These values belong to the calculated collinear order, which may well not be the real one, and another order would have others.", "The remaining notes are on the crystal's structure and ground state.", "In our tests on five chlorides and bromides, the gap in r²SCAN with a U was up to 1.5 eV too narrow.", "r²SCAN+U can choose the wrong magnetic order, or give one to a crystal that really has none."], "caution": "The crystal's structure or ground state is in some doubt; see the notes after the results.", "values": {"is_altermagnet": true, "largest_spin_moment_within_a_sphere_μB": 1.67, "wave_type": "g", "mean_splitting_in_the_top_1_eV_of_filled_states_eV": 0.003, "mean_splitting_in_the_bottom_1_eV_of_empty_states_eV": 0.002, "largest_splitting_in_those_filled_states_eV": 0.035, "is_clearly_below_other_sorts_of_order": false, "best_other_order_less_best_altermagnet_meV_per_magnetic_atom": 0.2}, "structure": {"cell": {"a": 11.813, "c": 5.988}, "sites": [["K", "6c", 0.3355, 0, 0], ["Ni", "2a", 0, 0, 0.1587], ["Ni", "4b", "1/3", "2/3", 0.3157], ["Cl", "6c", 0.1604, 0, 0.4058], ["Cl", "12d", 0.1737, 0.5056, 0.5677]], "relaxed_in": "r²SCAN+U (U = 2.4 eV on Ni)", "starting_structure": "a measured one from the Crystallography Open Database"}, "ground_state": {"method": "r²SCAN+U", "program": "dft", "energy_above_hull_meV_per_atom": 0, "magnetic_order": "antiferromagnetic"}, "notes_on_the_results": {"notes": ["In the calculated order, spins are opposed in all of the Ni1–Ni1 pairs at 2.99 Å and in all of the Ni2–Ni2 pairs at 2.99 Å. An element's sites are numbered as they come in the structure. The real crystal's pattern can be another.", "It is an altermagnet, of g-wave type. No translation or inversion takes one spin's atoms to the other's, but a glide reflection does. So the two spins' bands are split, with a sign that changes across four surfaces through Γ. Of the orders that were searched, the best that isn't an altermagnet lies within 0.5 meV per Ni of it, which is too close to rank. That compares the best order of each sort on the structure and k-points of the search's rougher runs, and so leaves out what each gains by relaxing. The two oppose about the same shares of the near pairs of spins, so a list of orders by those shares may show them as one. An order that alternates from cell to cell is no altermagnet. For each of the 3 distinct ways to double the cell, the one that is most like this order was also run, with no atom moved from this order's own relaxed structure. The lowest of those, which alternates across the (100) planes, lies within 0.5 meV per Ni of it, which is too close to rank. The energy that is given for the best other order counts the lowest of the doubled cells too.", "The splittings leave out spin–orbit coupling, and are between each band and the same band of the other spin at its k-point. A mean splitting is over a mesh of 251 k-points that is skewed to keep off the planes where symmetry allows no splitting. The largest splitting found in the top 1 eV of the filled states is 0.035 eV, between −0.34 and −0.30 eV from the valence top, at a point near k = (0.36, 0.19, 0.33). Bands are paired in order of energy, which understates a splitting where they cross. Here k is in the reciprocal axes of the conventional cell.", "The remaining notes are on the crystal's structure and ground state.", "In rougher runs, whose k-points may differ, another magnetic order lies only 2.3 meV per Ni above the one that is given, and has a gap in r²SCAN+U that is about 0.3 eV narrower."]}, "run_times": {"this_property": ["r²SCAN+U single point with band energies (30 atoms, 112 k-points, bands at 125 k-points, spin-polarised): 3.5 min on 16 vCPUs (AMD EPYC).", "r²SCAN+U single point, 4 runs (spin-polarised): from 54 s (30 atoms, 96 k-points) to 3.1 min (60 atoms, 48 k-points) on 16 vCPUs (AMD EPYC), summing to 6.7 min.", "Together these used 2.7 vCPU-hours."]}}